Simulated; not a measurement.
{"formula": "SrCr2P2", "space_group": "I4/mmm", "property": "plasma frequency and Fermi velocity", "method": {"name": "r²SCAN", "program": "The DFT code and BoltzTraP2 26.3.1", "known_error": "In our tests on 28 metals, its plasma frequencies missed the measured ones by 13% in the median and were mostly too high, most of all in the magnets Fe and FeSn, at 1.7 and 2.6 times the measured."}, "notes": ["BoltzTraP2 interpolated the bands from 270 irreducible k-points. The sums over the Fermi surface are at 300 K, without spin–orbit coupling. The plasma frequency is Drude's, unscreened. All electrons are taken to have one mean free path λ, which isn't calculated. Correlations that make electrons heavier are left out.", "These are the figures of the magnetic order that is given, and can change much with that order.", "The remaining notes are on the crystal's structure and ground state.", "r²SCAN can give a metal moments that are too large, or that the real one lacks, and can choose the wrong order.", "r²SCAN's large moments on Cr made several metals' volumes over 5% too large in our tests."], "values": {"plasma_frequency_eV": 3.31, "rms_fermi_velocity_1e5_m_per_s": 4.17, "resistivity_times_mean_free_path_1e-16_ohm_m2": 19.1, "lowest_plasma_frequency_eV": 1.84, "highest_plasma_frequency_eV": 3.84, "resistivity_times_mean_free_path_along_best_axis_1e-16_ohm_m2": 14.0, "resistivity_times_mean_free_path_along_worst_axis_1e-16_ohm_m2": 70.2}, "structure": {"cell": {"a": 3.957, "c": 12.054}, "sites": [["Sr", "2a", 0, 0, 0], ["Cr", "4d", 0, 0.5, 0.25], ["P", "4e", 0, 0, 0.3611]], "relaxed_in": "r²SCAN", "starting_structure": "a calculated one, made by putting other elements into a structure from the Materials Project or the Crystallography Open Database and relaxing it with the learned potential PET-OMat"}, "ground_state": {"method": "r²SCAN", "program": "dft", "energy_above_hull_meV_per_atom": 0, "magnetic_order": "antiferromagnetic"}, "notes_on_the_results": {"notes": ["The plasma frequency is 3.84 eV in the ab plane and 1.84 along c, with a root mean square of 3.31. On their own k-mesh, these sums have 0.45 states per eV and atom at the Fermi level.", "The resistivity times λ is 14.0 × 10⁻¹⁶ Ω m² in the ab plane and 70.2 along c, with a harmonic mean of 19.1."]}, "run_times": {"this_property": ["r²SCAN single point with band energies, 5 runs (10 atoms, 486 k-points, spin-polarised): from 11 s (bands at 56 k-points) to 28 s (bands at 320 k-points) on 16 vCPUs, summing to 1.8 min.", "BoltzTraP2, band interpolation and Boltzmann transport, 3 runs (10 atoms, 12 bands): from 4 s (56 irreducible k-points) to 5 s (270 irreducible k-points) on 4 vCPUs (Intel Xeon), summing to 13 s.", "Together these used 30 vCPU-minutes."]}}